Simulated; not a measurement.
{"step": "Mo(CO)(NO)* → Mo(NO)* + CO*", "face": "Mo(110)", "about": "Part of a network of reactions for the thermal atomic layer deposition of Mo on itself. The slab was cut from the crystal at rev-vdW-DF2's lattice (a = 3.149 Å), and is 6.7 Å thick, with its lowest 50% of atoms held. In rev-vdW-DF2's tests of this slab with Cl, CO and an adatom, a finer k-mesh than the energies' moved an energy of adsorption by up to 0.03 eV (1.5%), a wider cell (where the site was the same) by 0.02 eV (0.8%), and more held layers by 0.02 eV (0.9%), where the percentages are of those energies' mean size. ", "method": "Plane-wave PAW DFT in our DFT code. rev-vdW-DF2 made the structures and vibrations, from starts that learned potentials proposed, and r²SCAN+rVV10, optB88-vdW and RPBE are single points on those structures. optB88-vdW is close kin to rev-vdW-DF2, so their agreement shows little, and RPBE has no dispersion, so it binds large fragments too weakly. A star marks what is adsorbed. Each fragment is alone in its cell on a clean face, where a film that grows is crowded and rough. Energies are electronic, with no zero-point energy unless they say so. The slab is Mo64, with its lowest 32 atoms held, in a cell of 1.12 nm² by 22.5 Å, with a dipole correction. Its k-mesh is 2×2 shifted for structures and 3×3 for energies, which are extrapolated from a Gaussian smearing of 0.2 eV. Each energy had a search for lower electronic states. rev-vdW-DF2's also tested for a magnet, and the other methods have spin only where it found one. Wavenumbers are with the slab held still, so by the reduced mass the stretch of a bond to one of its atoms is too low, by up to about half where that atom is much the lighter. Reactants and products are each at their lowest found, and apart, from runs that aren't among those timed here. Atoms count as bonded within 1.22 times the sum of their covalent radii plus 0.1 Å, and hollows of different stacking aren't told apart.", "search": "The learned potential PET-MAD began 18 scans and 40 guesses with the bonds half made, and refined the lowest, which it also tried at 24 other places. Another learned potential climbed from 32 copies of the lowest tops. DFT tried 1 of the lowest paths, and a lower one may exist. Moves between sites and conformers are taken to be faster than the step. One calculator jumped between all these structures, which is the likely cause of any warning on its trajectory's energy.", "known_errors": ["Against 15 barriers of small molecules on Ru, Rh, Ir and NiAl, derived from measurements (three are those of functionals that match molecular beams, one of them RPBE), the mean absolute error was 0.41 eV (46% of the mean size) in rev-vdW-DF2, 0.50 (55%) in r²SCAN+rVV10, 0.35 (39%) in optB88-vdW and 0.16 (18%) in RPBE. On average rev-vdW-DF2 put the 7 from the gas 0.56 eV (77%) too low, the 5 splittings on the surface 0.29 eV (31%) too low and the 3 recombinations 0.28 eV (22%) too high. In rev-vdW-DF2, 29 differences between them of over 0.2 eV (0.87 on average) were 58% off, and 86% had the right sign. So rev-vdW-DF2 missed our pass mark (0.2 eV and 25%, with differences under 50% off and 85% right in sign). RPBE met it. Trends between faces are barely tested. No measured case had a halogen, a precursor or a large ligand, or was on Mo or a silicide.", "In all 26 whole reactions that were checked against tabulated enthalpies (of metal halides, carbonyls and RuO₄), all four methods put the way from the gaseous precursor to the film too far uphill, by a mean 1.6 to 1.9 eV a molecule (47% to 57% of the mean size). Their spread doesn't show this error, and how it's shared among the steps is unknown.", "A random 162 steps were searched again on PET-MAD alone, about three times as hard and from another seed. In rev-vdW-DF2 its top was over 0.1 eV lower (about 14% of a typical barrier) in 24, and that much higher in 11. Only 10 of the lower ones were converged saddles that lead to the products, and those were at most 0.5 eV lower.", "As a test of the program alone, VASP made r²SCAN+rVV10 single points on the same structures for 1099 steps of smaller fragments without spin. Its barriers differed from our DFT code's by a mean 0.004 eV (0.6% of their mean size), and by at most 0.03."], "outcome": "The top is a saddle that was converged on DFT's forces, with a negative curvature along its mode. DFT relaxations from its two sides gave the structures before and after it. Those could stop at 0.05 eV/Å, so either may be a shelf and no true minimum.", "top_above_the_reactants_eV": {"r²SCAN+rVV10": 1.32, "optB88-vdW": 1.22, "RPBE": 1.14}, "reaction_energy_eV": {"rev-vdW-DF2": 0.64, "r²SCAN+rVV10": 0.7, "optB88-vdW": 0.6, "RPBE": 0.54, "range": "0.16 eV, 26% of their mean size (0.10 eV without RPBE)", "signs": "agree"}, "rates": {"about": "By transition-state theory, at kT/h over the highest in free energy of the top and the two sides, with no tunnelling, diffusion or count of equivalent paths. Where two fragments meet, a constant is per site, and is to be multiplied by both coverages. The adsorbate's atoms vibrate harmonically on a rigid slab, with imaginary modes and those under 50 cm⁻¹ raised to that, which understates the entropy of what is loosely bound.", "°C": [200, 300, 400], "forward": {"rev-vdW-DF2_zero_point_change_to_the_top_eV": 0.01, "rev-vdW-DF2_prefactor_over_the_top_at_300_°C_per_s": "4.6e+12", "log10_rate_constant_per_s": {"rev-vdW-DF2": [-0.6, 1.7, 3.3], "r²SCAN+rVV10": [-1.5, 1.0, 2.7], "optB88-vdW": [-0.4, 1.9, 3.5], "RPBE": [0.4, 2.6, 4.1], "range": [1.9, 1.6, 1.4], "range_without_RPBE": [1.1, 0.9, 0.8]}}, "backward": {"rev-vdW-DF2_zero_point_change_to_the_top_eV": 0.0, "rev-vdW-DF2_prefactor_over_the_top_at_300_°C_per_s": "2.5e+12", "log10_rate_constant_per_s": {"rev-vdW-DF2": [6.1, 7.2, 8.0], "r²SCAN+rVV10": [5.8, 7.0, 7.8], "optB88-vdW": [5.8, 7.0, 7.8], "RPBE": [6.0, 7.2, 7.9], "range": [0.3, 0.2, 0.2], "range_without_RPBE": [0.3, 0.2, 0.2]}}}, "in_rev-vdW-DF2": {"apart": {"Mo(CO)(NO)*": "Mo to 4 Mo; C to 3 Mo; N to 3 Mo; O to 2 Mo", "Mo(NO)*": "Mo to 4 Mo; N to 3 Mo; O to 1 Mo", "CO*": "C to 2 Mo; O to 1 Mo"}, "along_the_path": {"before": {"eV_against_the_top_on_the_structures_mesh": -0.43, "parting_Mo1–C2_Å": 2.04, "bonded": "Mo to 4 Mo; C to 3 Mo; O to 1 Mo (×2); N to 3 Mo"}, "top": {"eV_against_the_top_on_the_structures_mesh": 0.0, "parting_Mo1–C2_Å": 2.74, "bonded": "Mo to 4 Mo; C to 2 Mo; O to 1 Mo (×2); N to 3 Mo"}, "after": {"eV_against_the_top_on_the_structures_mesh": -0.1, "parting_Mo1–C2_Å": 3.36, "bonded": "Mo to 4 Mo; C to 3 Mo; O to 1 Mo (×2); N to 3 Mo"}}, "at_the_top": {"bonds_to_the_slab_Å": {"Mo1–Mo(s)": [2.45, 2.46, 2.78, 2.92], "C2–Mo(s)": [2.0, 2.22], "O3–Mo(s)": [2.29], "N4–Mo(s)": [2.07, 2.15, 2.19], "O5–Mo(s)": [2.0]}, "own_bonds_Å": {"Mo1–N4": 2.09, "N4–O5": 1.42}, "bader_charge_e": -1.95, "bader_charges_e": {"Mo1": 0.38, "C2": 0.16, "O3": -1.11, "N4": -0.77, "O5": -0.61}, "work_function_eV": {"clean": 4.84, "with_it": 4.71}, "d_band_centre_of_the_bonded_atoms_when_clean_eV": -0.21, "largest_move_of_a_slab_atom_Å": 0.26, "wavenumbers_cm-1": "136i 91 122 150 184 204 231 310 384 401 443 483 512 802 1471", "structure_Å": "Mo1 0.00 0.00 1.89; C2 0.92 -2.56 1.60; O3 0.39 -3.44 2.31; N4 2.01 0.31 1.43; O5 3.11 0.91 2.11; Mo(s) 0.79 1.35 0.01; Mo(s) 1.77 -1.37 0.24; Mo(s) -1.90 1.29 0.10; Mo(s) -1.01 -1.26 0.04; Mo(s) -0.08 -3.86 0.11; Mo(s) 3.55 1.27 0.20"}}, "notes_on_the_results": {"doubts": ["Mo(NO)* has a ligand that touches its Mo only by another atom than the usual N, which is 3.08 Å away."]}, "run_times": ["a search for a fragment's poses with the learned potential PET-MAD (69 atoms): 757 s on 16 vCPUs (AMD EPYC).", "a search for a step's saddles with the learned potential PET-MAD (69 atoms): 1,056 s on 16 vCPUs (AMD EPYC).", "rev-vdW-DF2 search for a saddle and its ends in our DFT code, with the learned potential PET-MAD choosing the steps, 2 runs (69 atoms): 497 to 655 s each on 16 vCPUs (AMD EPYC).", "rev-vdW-DF2 relaxation of a slab in our DFT code (64 atoms): 29 s on 16 vCPUs (AMD EPYC).", "rev-vdW-DF2 single point on a slab in our DFT code, with a search for lower electronic states, 3 runs (64 to 69 atoms): 19 to 378 s each on 16 vCPUs (AMD EPYC).", "r²SCAN+rVV10 single point on a slab in our DFT code, with a search for lower electronic states, 2 runs (64 to 69 atoms): 123 to 183 s each on 16 vCPUs (AMD EPYC).", "optB88-vdW single point on a slab in our DFT code, with a search for lower electronic states, 2 runs (64 to 69 atoms): 37 to 77 s each on 16 vCPUs (AMD EPYC).", "RPBE single point on a slab in our DFT code, with a search for lower electronic states, 2 runs (64 to 69 atoms): 32 to 64 s each on 16 vCPUs (AMD EPYC).", "searches for saddles and their ends with a learned potential, and not DFT (69 atoms): 34 s on one shared H100.", "rev-vdW-DF2 force constants of an adsorbate by finite differences in our DFT code (69 atoms): 597 s on 16 vCPUs (AMD EPYC)."]}